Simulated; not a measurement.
{"formula": "Rb3KBe2F8", "space_group": "P-3m1", "property": "band gap", "method": {"name": "HSE06, without phonons or spin–orbit coupling, but for the values that name the coupling", "program": "dft"}, "structure": {"cell": {"a": 5.919, "c": 7.658}, "sites": [["Rb", "1a", 0, 0, 0], ["Rb", "2d", "1/3", "2/3", 0.3248], ["K", "1b", 0, 0, 0.5], ["Be", "2d", "1/3", "2/3", 0.7821], ["F", "2d", "1/3", "2/3", 0.9798], ["F", "6i", 0.1915, 0.8085, 0.7057]], "relaxed_in": "r²SCAN", "starting_structure": "a calculated one, made by putting other elements into a structure from the Materials Project or the Crystallography Open Database and relaxing it with the learned potential PET-OMat"}, "values": {"band_gap_eV": 8.7, "gap_type": "indirect, but nearly direct", "valence_top_at": "K", "conduction_bottom_at": "Γ", "least_direct_gap_eV": 8.72, "least_direct_gap_at": "Γ", "band_gap_with_spin_orbit_eV": 8.7}, "ground_state": {"method": "r²SCAN", "program": "dft", "energy_above_hull_meV_per_atom": 29, "band_gap_eV": 7.4, "magnetic_order": "none"}, "notes_on_the_results": {"notes": ["Spin–orbit coupling doesn't change the gap in r²SCAN on this structure, and so is taken not to change HSE06's."], "on_the_method": {"known_error": "In our tests on 19 halides to which it gave over 6 eV, HSE06 was 2 eV narrower than the measured gap on average."}}, "run_times": {"this_property": ["HSE06 single point with band energies (14 atoms, 36 k-points, bands at 3 k-points): 25 s on 16 vCPUs (Intel Xeon).", "r²SCAN+SOC single point with band energies (14 atoms, 48 k-points, with a search for the band edges over many further k-points): 5 s on 16 vCPUs (AMD EPYC).", "Together these used 8.0 vCPU-minutes.", "Of these, the runs added for a study of the band edges with spin–orbit coupling (methods run: r²SCAN+SOC) used 80 vCPU-seconds.", "A calculation may also rest on runs that weren't added for it."]}}